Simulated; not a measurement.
{"material": "amorphous SiO₂/largely crystalline HfO₂ with an oxide layer of 50% Ge and 50% La", "family": "dipole layers between amorphous silica and largely crystalline hafnia", "design": {"dopant": "Ge", "codopant": "La", "share": 50}, "added_cations_1e14_per_cm2": {"Ge": 3.63, "La": 3.63}, "method": "Learned potentials made this structure. NEP89 quenched the two films, and PET-MAD relaxed them, and then, with every mass set to 25 u, melted the middle of the stack at 5000 K, held it at 3200 K for 4.5 ps, cooled it to 1400 K in 9 ps and then to 100 K, and relaxed it. r²SCAN at 500 eV (PAW, Γ point, dipole correction) then relaxed it for up to 12 steps, towards 0.12 eV/Å. Atoms tagged 0 stayed where the potentials put them, and those tagged 2 moved as one body. The undoped stacks' and crystalline oxides' values were calculated beforehand in the DFT code, with the same PAW files. A threshold shift is the vacuum step of a blank, which is the same stack with a layer of HfO₂, less this stack's.", "check_against_measurements": "This method missed its check: for six elements, differences between mean shifts were 0.32 V off, where 0.25 was allowed and predicting no change gives 0.44. That supports a large change's direction, and not its size. The other quantities are unchecked. No measured shift was compared for Ge.", "limits": "There is no silicon channel, gate metal or fixed charge, and the layer was put at the interface by hand. The potentials have no explicit long-range electrostatics. PET-MAD's energies favour large dipoles more than r²SCAN's do, so it probably exaggerates differences between layers. The slab's free faces can set its gap. The melt's height is fixed by an assumed volume for each oxide, which the added thickness mostly repeats.", "note": "This is one small glass. Its step scatters from glass to glass by 0.6 to 1.2 V, depending on the layer, so only the mean of many is a prediction. A state's shares are as the DFT code divides it among the atoms, and another division would give other shares.", "zero_of_the_shifts": "The blank only adds HfO₂ to HfO₂, which should shift nothing, yet its vacuum step lies 0.26 ± 0.05 V from that of the stack with no layer, for an unknown cause. So the zero of these shifts is unsure by about that much, and those from the blank were mostly more negative than the measured ones.", "threshold_shift_of_all_cells_V": {"mean": -0.325, "standard_error": 0.071, "cells": 128, "mean_from_the_stack_with_no_layer": -0.06}, "r2SCAN": {"vacuum_step_hafnia_less_silica_eV": 0.344, "slab_gap_eV": 3.443, "highest_filled_state_shares": {"O": 0.95, "Si": 0.0, "Hf": 0.04, "La": 0.0, "Ge": 0.0}, "lowest_empty_state_shares": {"O": 0.62, "Si": 0.35, "Hf": 0.0, "La": 0.02, "Ge": 0.0}, "threshold_shift_V": -1.141, "largest_force_left_eV_per_angstrom": 0.092, "dopants": {"Ge": {"effective_coordination_number": 4.13, "oxygen_bond_angstrom": 1.785, "share_of_its_oxygens_on_Si": 0.29, "share_of_its_oxygens_on_Hf": 0.53}, "La": {"effective_coordination_number": 5.31, "oxygen_bond_angstrom": 2.4, "share_of_its_oxygens_on_Si": 0.71, "share_of_its_oxygens_on_Hf": 0.18}}, "Si_O_Si_bridges": 39, "oxygens_on_one_Si": 17, "O_O_bonds": 0}, "structure_from_the_learned_potentials": {"cell_angstrom": [10.5, 10.5, 29.0], "elements": "O Si O O Si O O O Si O O O Si Si O O Si O O Si Si Si O O O O O O O Si Si O O Si O Si Si O Si O O O O O O O Si O O Si O Si O Si O Si O O O Si O O O Si O O Si Si O O O O O O Hf O O Hf O Hf O Hf O O Hf O O O O O O Hf O O Hf Hf O O Hf O Hf O O O O O O Hf Hf Hf O Hf O Hf Hf O Hf O O O O Hf O O O Hf Hf O O Hf O O O Hf O O Hf O O O Hf O O O La O O O Ge La O Ge La O La O Ge O O O O O O O O Ge", "tags": "1110100111100111100000000110110111001101000010001111101001101001000010112221222212112121221121211111221121111122211211221122122112221211122212211111111111111111111111", "positions_angstrom": [[4.688, 4.413, 11.965], [1.789, 3.096, 10.277], [6.026, 6.215, 8.967], [5.727, 4.44, 7.152], [4.184, 9.554, 10.555], [9.86, 3.636, 5.752], [4.069, 10.345, 7.491], [7.986, 8.234, 10.604], [6.913, 4.859, 15.598], [6.881, 3.802, 9.463], [8.741, 8.274, 13.538], [3.89, 1.062, 5.148], [5.192, 7.603, 5.936], [6.059, 0.989, 11.833], [7.049, 5.842, 12.38], [3.254, 5.785, 9.027], [1.604, 5.945, 9.141], [2.062, 2.992, 5.501], [9.553, 6.292, 5.91], [6.739, 4.906, 8.309], [4.602, 10.347, 5.945], [10.162, 10.208, 6.378], [0.714, 2.523, 7.688], [4.682, 3.587, 5.064], [3.867, 2.398, 7.407], [0.906, 5.972, 13.909], [3.425, 2.914, 9.921], [0.279, 1.008, 5.581], [8.74, 2.003, 8.914], [8.285, 8.452, 9.128], [3.622, 2.554, 5.787], [1.233, 6.914, 10.328], [4.423, 8.116, 9.758], [1.452, 2.707, 16.588], [6.201, 0.14, 6.113], [4.479, 6.776, 8.78], [5.583, 5.406, 12.951], [0.752, 1.838, 10.041], [4.22, 1.172, 8.433], [4.692, 1.832, 12.047], [7.399, 4.626, 5.176], [4.439, 8.884, 5.238], [8.222, 4.952, 7.623], [5.248, 6.187, 5.142], [9.514, 0.324, 13.25], [1.017, 6.368, 7.618], [5.783, 4.693, 5.559], [9.318, 7.638, 8.246], [10.212, 9.316, 15.332], [10.006, 9.337, 13.656], [3.614, 0.364, 9.742], [3.855, 3.115, 11.545], [2.989, 2.325, 16.723], [8.778, 4.847, 6.076], [6.765, 0.541, 13.211], [7.301, 9.563, 6.616], [8.658, 9.953, 5.837], [1.144, 4.412, 9.595], [4.738, 6.788, 12.998], [10.303, 7.266, 7.002], [5.861, 1.488, 8.757], [10.142, 0.188, 7.932], [4.367, 7.405, 7.306], [7.178, 2.206, 9.433], [7.586, 9.566, 8.218], [0.325, 8.695, 6.348], [10.347, 1.604, 8.699], [0.586, 2.57, 6.073], [1.14, 3.907, 15.558], [6.732, 8.081, 6.213], [8.073, 1.013, 15.646], [5.715, 10.076, 11.051], [8.736, 9.382, 21.922], [5.236, 6.659, 22.121], [1.737, 8.133, 23.507], [8.747, 5.308, 18.404], [3.478, 1.737, 23.93], [10.483, 0.297, 22.4], [5.229, 4.13, 21.924], [10.483, 5.546, 22.407], [0.878, 3.199, 18.051], [5.238, 8.132, 23.511], [3.464, 5.25, 20.292], [1.693, 5.7, 18.515], [6.984, 0.295, 22.408], [3.182, 7.959, 19.58], [6.982, 1.735, 23.936], [5.603, 2.225, 18.773], [10.486, 9.428, 23.874], [1.734, 6.658, 22.119], [8.573, 7.766, 18.145], [8.847, 3.981, 19.875], [1.733, 1.409, 22.115], [4.193, 9.781, 17.769], [8.73, 2.882, 23.512], [1.774, 9.348, 19.699], [3.708, 0.015, 20.195], [7.004, 3.506, 16.437], [7.092, 1.733, 17.256], [3.239, 2.804, 19.582], [1.731, 2.881, 23.508], [6.989, 9.428, 23.884], [6.708, 6.146, 16.576], [6.146, 8.833, 15.279], [3.486, 6.989, 23.93], [7.005, 7.864, 20.096], [5.094, 5.131, 18.356], [4.994, 3.843, 19.854], [10.429, 1.492, 18.866], [3.572, 6.505, 18.198], [10.483, 1.734, 23.932], [3.484, 5.546, 22.406], [8.735, 6.659, 22.12], [3.802, 1.281, 18.206], [1.69, 4.122, 19.823], [8.733, 1.412, 22.118], [10.359, 6.634, 18.544], [0.0, 8.134, 19.878], [3.488, 9.431, 23.882], [10.487, 6.986, 23.935], [8.514, 2.354, 18.692], [8.599, 9.234, 19.698], [5.241, 9.379, 21.926], [5.234, 1.408, 22.122], [6.934, 4.893, 20.206], [8.737, 8.132, 23.508], [6.983, 5.544, 22.409], [10.422, 5.349, 20.278], [1.234, 8.794, 17.639], [3.483, 0.295, 22.405], [6.974, 4.177, 23.885], [1.74, 9.38, 21.921], [0.538, 1.305, 16.387], [5.23, 2.883, 23.51], [7.005, 10.44, 20.336], [10.346, 0.09, 20.321], [5.36, 9.219, 19.664], [8.725, 4.131, 21.927], [6.988, 6.985, 23.936], [1.731, 4.13, 21.925], [6.885, 6.382, 18.65], [10.476, 4.177, 23.881], [3.479, 4.18, 23.882], [0.036, 2.84, 20.342], [6.518, 8.326, 12.705], [6.77, 9.966, 17.969], [5.324, 7.651, 18.242], [2.869, 6.292, 16.255], [1.328, 5.714, 15.602], [9.261, 4.949, 12.983], [8.547, 2.923, 13.393], [5.588, 9.772, 16.619], [8.382, 7.656, 15.823], [7.186, 1.76, 10.982], [2.308, 7.314, 12.405], [5.784, 4.715, 14.416], [0.332, 10.031, 16.803], [3.457, 9.234, 11.906], [2.217, 3.276, 11.88], [0.001, 6.477, 16.491], [1.783, 0.628, 18.622], [5.331, 1.032, 16.429], [0.817, 8.873, 12.942], [9.471, 10.346, 17.938], [8.312, 5.373, 14.896], [8.258, 1.322, 13.958]]}, "structure_after_r2SCAN": {"cell_angstrom": [10.5, 10.5, 29.0], "elements": "O Si O O Si O O O Si O O O Si Si O O Si O O Si Si Si O O O O O O O Si Si O O Si O Si Si O Si O O O O O O O Si O O Si O Si O Si O Si O O O Si O O O Si O O Si Si O O O O O O Hf O O Hf O Hf O Hf O O Hf O O O O O O Hf O O Hf Hf O O Hf O Hf O O O O O O Hf Hf Hf O Hf O Hf Hf O Hf O O O O Hf O O O Hf Hf O O Hf O O O Hf O O Hf O O O Hf O O O La O O O Ge La O Ge La O La O Ge O O O O O O O O Ge", "tags": "1110100111100111100000000110110111001101000010001111101001101001000010112221222212112121221121211111221121111122211211221122122112221211122212211111111111111111111111", "positions_angstrom": [[4.648, 4.353, 11.804], [1.776, 3.068, 10.244], [6.03, 6.216, 8.954], [5.727, 4.44, 7.152], [4.09, 9.515, 10.535], [9.86, 3.636, 5.752], [4.069, 10.345, 7.491], [7.935, 8.226, 10.606], [6.486, 4.66, 15.602], [6.876, 3.779, 9.448], [8.403, 8.217, 13.676], [3.89, 1.062, 5.148], [5.192, 7.603, 5.936], [6.004, 0.91, 11.808], [6.831, 5.825, 12.448], [3.271, 5.75, 8.969], [1.63, 5.922, 9.123], [2.062, 2.992, 5.501], [9.553, 6.292, 5.91], [6.739, 4.906, 8.309], [4.602, 10.347, 5.945], [10.162, 10.208, 6.378], [0.714, 2.523, 7.688], [4.682, 3.587, 5.064], [3.867, 2.398, 7.407], [0.601, 5.76, 13.936], [3.4, 2.834, 9.863], [0.279, 1.008, 5.581], [8.734, 1.995, 8.917], [8.276, 8.445, 9.14], [3.622, 2.554, 5.787], [1.273, 6.887, 10.312], [4.403, 8.095, 9.744], [0.867, 2.344, 16.557], [6.201, 0.14, 6.113], [4.479, 6.776, 8.78], [5.359, 5.328, 12.922], [0.728, 1.822, 10.042], [4.22, 1.172, 8.433], [4.648, 1.77, 12.021], [7.399, 4.626, 5.176], [4.439, 8.884, 5.238], [8.222, 4.952, 7.623], [5.248, 6.187, 5.142], [9.381, 0.206, 13.514], [1.017, 6.368, 7.618], [5.783, 4.693, 5.559], [9.318, 7.638, 8.246], [10.07, 8.926, 15.436], [9.751, 9.156, 13.815], [3.562, 0.334, 9.714], [3.822, 3.037, 11.49], [2.409, 1.935, 16.694], [8.778, 4.847, 6.076], [6.635, 0.381, 13.184], [7.301, 9.563, 6.616], [8.658, 9.953, 5.837], [1.161, 4.386, 9.549], [4.463, 6.672, 12.969], [10.303, 7.266, 7.002], [5.855, 1.473, 8.741], [10.142, 0.188, 7.932], [4.367, 7.405, 7.306], [7.167, 2.18, 9.436], [7.586, 9.566, 8.218], [0.325, 8.695, 6.348], [10.347, 1.604, 8.699], [0.586, 2.57, 6.073], [0.589, 3.599, 15.57], [6.732, 8.081, 6.213], [7.616, 0.731, 15.723], [5.62, 10.024, 11.014], [8.129, 8.933, 21.927], [4.629, 6.21, 22.126], [1.13, 7.684, 23.512], [8.186, 4.891, 18.413], [2.871, 1.288, 23.936], [9.876, -0.152, 22.406], [4.622, 3.68, 21.93], [9.876, 5.096, 22.413], [0.325, 2.782, 18.055], [4.631, 7.683, 23.516], [2.881, 4.817, 20.291], [1.133, 5.279, 18.538], [6.377, -0.154, 22.413], [2.684, 7.556, 19.7], [6.375, 1.286, 23.941], [5.019, 1.854, 18.732], [9.879, 8.979, 23.879], [1.127, 6.209, 22.124], [8.024, 7.344, 18.236], [8.261, 3.57, 19.877], [1.126, 0.96, 22.12], [3.682, 9.404, 17.752], [8.123, 2.432, 23.517], [1.204, 8.874, 19.759], [3.049, -0.376, 20.169], [6.485, 3.26, 16.389], [6.492, 1.485, 17.205], [2.643, 2.375, 19.543], [1.123, 2.432, 23.513], [6.382, 8.979, 23.889], [6.207, 5.91, 16.599], [5.68, 8.571, 15.214], [2.879, 6.54, 23.936], [6.414, 7.46, 20.112], [4.529, 4.729, 18.349], [4.406, 3.445, 19.849], [9.801, 1.092, 18.809], [3.018, 6.111, 18.269], [9.876, 1.285, 23.937], [2.877, 5.096, 22.411], [8.128, 6.21, 22.125], [3.234, 0.9, 18.16], [1.096, 3.69, 19.821], [8.126, 0.963, 22.124], [9.823, 6.244, 18.574], [-0.592, 7.698, 19.982], [2.881, 8.982, 23.887], [9.88, 6.537, 23.94], [7.927, 1.936, 18.66], [8.032, 8.829, 19.721], [4.634, 8.93, 21.931], [4.627, 0.959, 22.127], [6.339, 4.466, 20.204], [8.13, 7.683, 23.514], [6.376, 5.095, 22.414], [9.839, 4.914, 20.284], [0.69, 8.162, 17.806], [2.876, -0.154, 22.41], [6.367, 3.728, 23.89], [1.133, 8.931, 21.926], [-0.041, 0.963, 16.363], [4.623, 2.434, 23.515], [6.396, 10.025, 20.323], [9.79, -0.292, 20.302], [4.761, 8.792, 19.691], [8.118, 3.682, 21.932], [6.381, 6.536, 23.941], [1.124, 3.681, 21.93], [6.33, 5.986, 18.664], [9.869, 3.728, 23.887], [2.872, 3.731, 23.888], [-0.563, 2.405, 20.309], [6.251, 8.254, 12.737], [6.309, 9.559, 17.887], [4.75, 7.252, 18.278], [2.378, 5.927, 16.32], [0.84, 5.405, 15.657], [8.974, 4.793, 13.155], [8.23, 2.747, 13.55], [5.084, 9.429, 16.605], [7.905, 7.572, 15.963], [7.142, 1.691, 10.972], [2.071, 7.268, 12.492], [5.43, 4.549, 14.346], [0.065, 9.643, 16.982], [3.346, 9.145, 11.867], [2.203, 3.212, 11.838], [-0.532, 6.11, 16.508], [1.158, 0.041, 18.378], [4.78, 0.683, 16.395], [0.472, 8.701, 12.933], [9.015, 9.839, 17.912], [7.896, 5.217, 14.986], [8.034, 1.141, 14.105]]}, "run_times": ["melt and quench of 2 cells with the learned potential PET-MAD, 64 runs (166 atoms): 2,904 to 7,029 s each on 4 vCPUs (AMD EPYC, Intel Xeon).", "r²SCAN relaxation, 128 runs (166 atoms): 100 to 1,535 s each on 16 vCPUs (AMD EPYC, Intel Xeon).", "HSE06 single point, 4 runs (166 atoms): 404 to 807 s each on 16 vCPUs (AMD EPYC, Intel Xeon)."]}